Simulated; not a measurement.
{"formula": "Sr2AlNbO6", "space_group": "Fm-3m", "property": "orbital make-up of the electronic states", "method": {"name": "r²SCAN, with Löwdin's projections of the states", "program": "our DFT code", "known_error": "In our tests on 61 crystals, our DFT code and VASP agreed within 0.05 eV on a centre and 1 point on a share nine times in ten, but another choice of orbitals often changes a share by 10 to 60% of itself, and typically moves a centre by 0.1 eV, or by 0.3 for an early metal's d and 0.7 for a metal's p."}, "notes": ["Our DFT code projects the states on free atoms' orbitals, made orthogonal by Löwdin's method, and our own script averages over energy, so counts and shares are approximate.", "A shell's centre is the mean energy of the middle 80% of its filled states, over all its element's atoms, and its marks are the means around their 10% and 90% points. Its count includes its share of the bonds, so a formally empty shell has one too.", "What a shell has below the lowest energy that is counted, as in the 2s bands of N, O and F, is left out, so its count can be short.", "Energies are from the valence-band top, and states are counted down to −12 eV. A shell may have gaps between its marks, so its centre is a mean and needn't be a level. Weight in a distant band can pull a mark far out, and the centre too.", "The shares of the highest filled and the lowest empty state are means over any states that are degenerate with them. Those within 0.3 eV can differ, since a flatter band nearby can outweigh that state.", "The rest of the states lies in shells that aren't named, such as most elements' outer s, or in no orbital, as between the atoms. Most metals' empty p shells aren't projected on, so their neighbours' counts and shares take in part of that weight.", "The empty d shell of Sr is projected on for the shares, and not for the counts.", "The d shell of Sr is wide enough to take in part of the neighbours' states, so its weight in the filled states can be too high.", "The remaining notes are on the crystal's structure and ground state.", "In a wide-gap oxide of Ti, V, Nb, Ta, Mo or W, the gap in r²SCAN is typically 0 to 15% below the measured edge of absorption, by our tests."], "values": {"filled_shells": {"Al 3p": {"electrons_per_atom": 0.7, "centre_eV": -4.06, "lower_mark_eV": -5.0, "upper_mark_eV": -2.0}, "Nb 4d": {"electrons_per_atom": 2.6, "centre_eV": -3.86, "lower_mark_eV": -5.2, "upper_mark_eV": -2.4}, "O 2p": {"electrons_per_atom": 5.1, "centre_eV": -2.32, "lower_mark_eV": -4.7, "upper_mark_eV": -0.7}}, "shares_within_0.3_eV_of_the_valence_band_top_percent": {"O 2p": 97, "Sr 4d": 2, "the rest": 1}, "shares_within_0.3_eV_of_the_conduction_band_bottom_percent": {"Nb 4d": 69, "O 2p": 19, "Sr 4d": 7, "the rest": 5}, "shares_of_the_highest_filled_state_percent": {"O 2p": 99, "the rest": 1}, "shares_of_the_lowest_empty_state_percent": {"Nb 4d": 64, "O 2p": 21, "Sr 4d": 8, "the rest": 7}}, "structure": {"cell": {"a": 7.787}, "sites": [["Sr", "8c", 0.25, 0.25, 0.25], ["Al", "4a", 0, 0, 0], ["Nb", "4b", 0.5, 0.5, 0.5], ["O", "24e", 0.2455, 0, 0]], "relaxed_in": "r²SCAN", "starting_structure": "a calculated one from the Materials Cloud three-dimensional crystals database, as copied in the data set Massive Atomic Diversity"}, "ground_state": {"method": "r²SCAN", "program": "our DFT code", "energy_above_hull_meV_per_atom": 0, "magnetic_order": "none"}, "run_times": {"this_property": ["Our DFT code, r²SCAN single point with density of states, 2 runs (10 atoms, 6×6×6 k-mesh, 13×13×13 k-mesh for the density of states): 6 to 10 s each on 16 vCPUs (Intel Xeon).", "Of these, the runs added for the analysis of the shells used 96 vCPU-seconds.", "Of these, the runs added for the analysis of the band edges used 2.7 vCPU-minutes."]}}